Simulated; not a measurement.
{"formula": "K2Na4Be2O5", "space_group": "P4_2/mnm", "property": "point defect", "of": {"defect": "Al on Be's site"}, "method": {"name": "r²SCAN supercell at one k-point, searched from several starting structures in PBEsol, relaxed in VASP, given its energies by single points in our DFT code, corrected for its size, and set against HSE06's band edges", "program": "VASP 6.6.1 for the supercells' structures, with our DFT code for their energies, our DFT code for the band edges and the permittivity, and pydefect 0.10.1 for the correction", "known_error": "Twenty donors' levels were 0.15 eV from measured ones on average, but the seven deeper than 0.1 eV were 0.4 off and the worst 1.4; formation energies were 0.5 eV off for Schottky and Frenkel pairs, nearly all in halides, and a like calculation of neutral oxygen vacancies was 0.8 eV off. All those tests but the oxygen vacancies' had VASP's energies for the supercells, and not our DFT code's. The cells weren't relaxed again in our DFT code, which would usually change the energies only slightly. A capture's relaxation and emission peak are more sensitive to that."}, "notes": ["Charges from +1 to −1 were calculated, in a supercell of 104 atoms whose images lie 11.8 Å apart. There, at one mean-value k-point, away from Γ, VASP relaxed nine defect structures with PBEsol, and then, with r²SCAN, the best at each charge that the defect held. A relaxation stops, often at its first step in the second functional, once it is predicted to gain under 4 meV more in the first or 8 meV in the second, and that gain is counted. One that runs out of steps may have up to 50 meV left. The size correction (after Kumagai and Oba) uses a static permittivity of 6.4 to 7.3 by axis.", "The remaining notes are on the crystal's structure and ground state.", "The gap in r²SCAN is typically 20 to 30% too narrow, by our tests."], "caution": "Some of these results are doubtful; see the notes after them.", "structure": {"cell": {"a": 5.923, "c": 9.948}, "sites": [["K", "4f", 0.32, 0.32, 0], ["Na", "4d", 0, 0.5, 0.25], ["Na", "4e", 0, 0, 0.2256], ["Be", "4g", 0.1873, 0.8127, 0], ["O", "2a", 0, 0, 0], ["O", "8j", 0.2257, 0.2257, 0.3619]], "relaxed_in": "r²SCAN", "starting_structure": "a calculated one from the Materials Project"}, "values": {"host_band_gap_eV": 4.14, "stable_charges": [1, 0], "transition_levels": [{"charges": "+1/0", "above_valence_band_eV": 3.05, "below_conduction_band_eV": 1.09}], "formation_energy_with_fermi_level_at_valence_band_top_eV": {"+1": -0.96, "0": 2.1, "-1": 6.38}, "formation_energy_with_fermi_level_in_mid_gap_eV": 1.12, "growth_for_these_energies": {"favours_the_defect": "most", "chemical_potentials_from_elements_at_0_K_eV": {"Al": -2.68, "Be": -1.68}, "in_equilibrium_with": ["elemental K", "solid Na₂BeO₂ from the Materials Project", "solid KNa₂AlO₃ (structure by analogy)"]}, "unpaired_electrons": {"+1": 0, "0": 1}, "capture_of_a_carrier": {"charge_before": 0, "captures": "hole", "zero_phonon_line_eV": 3.05, "relaxation_energy_eV": null, "mean_phonon_energy_meV": null, "huang_rhys_factor": null, "classical_barrier_to_nonradiative_capture_eV": null, "emission_peak_if_radiative_eV": null, "emission_width_at_300_K_eV": null}}, "ground_state": {"method": "r²SCAN", "program": "our DFT code", "energy_above_hull_meV_per_atom": 0, "magnetic_order": "none"}, "notes_on_the_results": {"notes": ["Aligned by the mean electrostatic potential, HSE06's valence-band top lies 0.80 eV below r²SCAN's, and its conduction-band bottom 0.18 eV above r²SCAN's, whose gap is 3.17 eV with the supercell's settings. Unless it is said below, a deep level stays put while those edges move, so its depth changes by that edge's shift.", "The formation energies and levels are from single points in our DFT code with r²SCAN, at the same k-point, on the structures that VASP relaxed: the perfect cell's and the defect's at charges of +1, 0 and −1. The elements' energies are our DFT code's too, as the chemical potentials are. The structures, the spins, the orbitals that decide which states count and the relaxation that follows a capture are VASP's. So are r²SCAN's own gap and band edges above, and the energy by which the perfect crystal traps a carrier, which therefore compares only roughly with the energies here.", "No negative state was found to be stable in the gap (though the crossing (0/−1) lies only 0.14 eV inside the conduction band).", "At a charge of +1, it has 3 O at 1.68 Å, where Be had 3 O at 1.56 Å. At a charge of 0, with one unpaired electron and 73% of the atoms' spin on two K, one Al and two O, it has 3 O at 1.73 Å, where Be had 3 O at 1.56 Å, and lies 0.3 Å off the site.", "At a charge of 0 the defect can capture a hole from the valence-band top, which frees 3.05 eV. The energy that the atoms then give to phonons is too sensitive to the small forces that were left on the initial structure, so it isn't given, and nor is what follows from it. Any error in HSE06's gap passes into these energies. The hole is taken from its band's edge, though by this method it first traps itself in this crystal, by 0.70 eV, which would lower the zero-phonon line by as much.", "O₂ is taken as no richer than at 1000 K and 1 bar, and all else is at 0 K. With the Fermi level less than 0.96 eV above the valence-band top its energy is below zero, so it would form until it had pushed the Fermi level back.", "Only the nearest neighbours are listed, so longer bonds may be left out. HSE06 often makes so wide a gap too narrow, by a few tenths of an eV or, in the widest, by over 2 eV, so levels may lie further from one edge or both than is given, and one just inside the true gap may be missed. The edges' error also passes into the formation energies of charged states, and of those with a shallow or localised carrier."]}, "run_times": {"this_property": ["Our DFT code, r²SCAN single point (26 atoms, 36 k-points): 16 s on 4 vCPUs (Intel Xeon).", "Our DFT code, HSE06 single point with band energies (26 atoms, 18 k-points, bands at 1 k-point): 33 s on 16 vCPUs (AMD EPYC).", "Our DFT code, r²SCAN single point with band energies (26 atoms, 75 k-points, bands at 4 k-points): 12 s on 4 vCPUs (Intel Xeon).", "Our DFT code, r²SCAN DFPT Γ-point phonons, permittivity and Born charges with their ground state (26 atoms, 36 k-points, further k-points of its own for the field's response): 37 s on 16 vCPUs (AMD EPYC).", "pydefect, finite-size charge corrections, 10 runs: 2 to 3 s each on 4 vCPUs (AMD EPYC), summing to 28 s.", "Our DFT code, r²SCAN single point, 4 runs (104 atoms, 1 k-point): from 43 s to 88 s (spin-polarised) on 4 vCPUs (Intel Xeon), summing to 3.8 min.", "Its runs, timed or not, include those on the perfect crystal, and any on an element, but not those behind its hull of competing phases."]}}